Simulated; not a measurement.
{"formula": "Sr2ZrO2S2", "space_group": "I4/mmm", "property": "refractive index and optical absorption", "method": {"name": "r²SCAN by independent particles, moved to HSE06's gap, without excitons, local fields, phonons or spin–orbit coupling", "program": "dft", "known_error": "In our tests on 54 crystals with direct gaps over 1.2 eV, it missed the refractive index measured below the gap by 3% on average, while Abbe numbers were about a quarter too high, and absorption near the edge was often only half the measured."}, "notes": ["The onsets share the error of HSE06's gap. In our tests on 150 semiconductors to which it gave 1 to 4 eV, HSE06 missed the measured gap by 0.3 eV on average, and was up to about 1 eV too narrow in ionic ones.", "The remaining notes are on the crystal's structure and ground state.", "The gap in r²SCAN is typically 20 to 30% too narrow, by our tests."], "structure": {"cell": {"a": 4.198, "c": 15.385}, "sites": [["Sr", "4e", 0, 0, 0.3662], ["Zr", "2a", 0, 0, 0], ["O", "4c", 0, 0.5, 0], ["S", "4e", 0, 0, 0.1679]], "relaxed_in": "r²SCAN", "starting_structure": "a calculated one from the Alexandria database"}, "values": {"refractive_index_at_long_wavelengths": 2.19, "electronic_permittivity": 4.8, "refractive_index_at_589_nm": 2.28, "refractive_index_at_589_nm_by_polarisation": {"across c": 2.23, "along c": 2.38}, "birefringence_at_long_wavelengths": 0.118, "birefringence_at_589_nm": 0.149, "abbe_number": 18, "onset_of_direct_absorption_at_1_per_μm_eV": 3.5, "onset_above_band_gap_eV": 0.0, "onset_of_direct_absorption_at_10_per_μm_eV": 3.95, "direct_absorption_at_589_nm_per_μm": 0, "efficiency_of_an_ideal_solar_cell_0.5_μm_thick_by_direct_absorption_percent": 1.2}, "ground_state": {"method": "r²SCAN", "program": "dft", "energy_above_hull_meV_per_atom": 79, "magnetic_order": "none"}, "notes_on_the_results": {"notes": ["Every transition is moved up by 0.66 eV, which makes the least direct gap 3.50 eV, as in HSE06. That is also its band gap.", "The transition across r²SCAN's least direct gap, at Γ, is allowed: its Kane energy 2|p|²/m is 2.15 eV, as a mean over polarisations (1.0 across c and 4.4 along c). Several states lie at each end, and the Kane energy is summed over those at one end.", "The polarisations' onsets lie close together: their spread, from where one reaches 1 per μm to where all do, is 0.02 eV.", "Up to 10 eV, the mean ε₂, smoothed by 0.1 eV, has peaks of 4.3 at 4.9 eV, 7.8 at 7.4 eV and 7.4 at 8.6 eV."]}, "run_times": {"this_property": ["HSE06 single point with band energies (7 atoms, 64 k-points, bands at 2 k-points): 11 s on 16 vCPUs (Intel Xeon).", "r²SCAN single point with independent-particle optics (7 atoms, 147 k-points, 70 bands, k·p interpolation between the k-points): 37 s on 4 vCPUs (Intel Xeon).", "r²SCAN single point with independent-particle optics (7 atoms, 147 k-points, 1 k-point for the optics, 29 empty bands): 11 s on 4 vCPUs (Intel Xeon).", "Together these used 6.1 vCPU-minutes."]}}